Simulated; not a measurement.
{"formula": "RbKSiTeS2", "space_group": "C2/m", "property": "spin–orbit splittings at the band edges", "method": {"name": "r²SCAN with spin–orbit coupling", "program": "dft", "known_error": "In our tests on 11 semiconductors with no atom heavier than tellurium, r²SCAN's split-off energies were typically 5% under the measured ones (in Carrier and Wei, arXiv:cond-mat/0403409), while its gaps are usually too narrow, and its spin splittings have had only one test against measurement (Sakano et al., arXiv:1205.3005)."}, "notes": ["The bands, and so the gap, were made self-consistent with spin–orbit coupling, with no atom moved.", "The crystal has an inversion, which with time reversal keeps every level twofold, so no band's spins are split.", "Coordinates of k are in the reciprocal axes of the conventional cell.", "The remaining notes are on the crystal's structure and ground state.", "The gap in r²SCAN+rVV10 is typically 20 to 30% too narrow, by our tests."], "values": {"r²SCAN_gap_without_the_coupling_eV": 2.5, "r²SCAN_gap_with_the_coupling_eV": 2.42, "valence_top_at": "near k = (0.83, 0, −0.5)", "conduction_bottom_at": "zone-boundary point k = (1, 0, −0.5)", "valence_spin_splitting_meV": 0, "valence_spin_splitting_coefficient_α_eV_Å": 0, "conduction_spin_splitting_meV": 0, "conduction_spin_splitting_coefficient_α_eV_Å": 0}, "structure": {"cell": {"a": 14.197, "b": 7.051, "c": 9.83, "beta": 127.95}, "sites": [["Rb", "4i", 0.167, 0, 0.7817], ["K", "4i", 0.4067, 0, 0.6541], ["Si", "4i", 0.1139, 0, 0.1797], ["Te", "4i", 0.3094, 0, 0.2386], ["S", "4g", 0, 0.2297, 0], ["S", "4i", 0.1219, 0, 0.3969]], "relaxed_in": "r²SCAN+rVV10", "starting_structure": "a calculated one from the Open Quantum Materials Database"}, "ground_state": {"method": "r²SCAN+rVV10", "program": "dft", "energy_above_hull_meV_per_atom": 27, "magnetic_order": "none"}, "notes_on_the_results": {"notes": ["Without the coupling, neither edge is a threefold level that lies clear of the other bands, so no split-off energy is given."]}, "run_times": {"this_property": ["r²SCAN single point, 2 runs (12 atoms): 6 s (30 k-points) and 12 s (108 k-points) on 4 vCPUs (Intel Xeon).", "r²SCAN single point with band energies (12 atoms, 30 k-points, bands at 62 k-points): 24 s on 16 vCPUs (Intel Xeon).", "r²SCAN single point with band energies (12 atoms, 30 k-points, bands at 18 k-points): 9 s on 4 vCPUs (Intel Xeon).", "r²SCAN+SOC single point with band energies (12 atoms, 30 k-points, with a search for the band edges over many further k-points): 27 s on 16 vCPUs (Intel Xeon).", "Together these used 15 vCPU-minutes."]}}